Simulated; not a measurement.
{"formula": "GdNi12B6", "space_group": "R-3m", "property": "altermagnetism and spin splitting", "method": {"name": "r²SCAN", "program": "dft", "known_error": "Its classing of a given order agreed with a second analysis for all 137 antiferromagnets in our tests, so it is as sure as the calculated order and structure."}, "notes": ["These values belong to the calculated collinear order, which may well not be the real one, and another order would have others.", "The remaining notes are on the crystal's structure and ground state.", "r²SCAN can choose the wrong magnetic order in a metal."], "caution": "The crystal's structure or ground state is in some doubt; see the notes after the results.", "values": {"is_altermagnet": false, "largest_spin_moment_within_a_sphere_μB": 7.05}, "structure": {"cell": {"a": 9.431, "c": 7.324}, "sites": [["Gd", "3a", 0, 0, 0], ["Ni", "18g", 0.3692, 0, 0.5], ["Ni", "18h", 0.0891, 0.9109, 0.3657], ["B", "18h", 0.1447, 0.8553, 0.621]], "relaxed_in": "r²SCAN", "starting_structure": "a calculated one from the Materials Project"}, "ground_state": {"method": "r²SCAN", "program": "dft", "energy_above_hull_meV_per_atom": 0, "magnetic_order": "antiferromagnetic", "kind_of_order_is_decided_in_this_method": false}, "notes_on_the_results": {"notes": ["In the calculated order, spins are opposed in all of the Gd–Gd pairs at 5.97 Å and in 1/4 at 7.32 Å. The real crystal's pattern can be another.", "It isn't an altermagnet, since a translation takes one spin's atoms to the other's, which makes the two spins' bands the same at every k-point. None of the orders that were searched is one.", "The remaining notes are on the crystal's structure and ground state.", "The magnetic order is undecided, since the lowest states are too close to rank with confidence."]}}